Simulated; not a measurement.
{"formula": "Y2FeCo3", "space_group": "P6_3/mmc", "property": "magnetic moments under pressure", "method": {"name": "r²SCAN, from cells of slightly less and more volume with the shape and atoms relaxed, at 0 K", "program": "dft", "known_error": "In our tests of r²SCAN on three strongly magnetic metals, the net moment's fall with pressure was within 12% of the measured one in two of them, but three times too small in YFe₂, and in 29 crystals whose d ln m/d ln V was 1 or more, another meta-GGA found no magnetic order in half, and typically differed by a factor of two in the rest."}, "notes": ["The remaining notes are on the crystal's structure and ground state.", "r²SCAN puts the magnetic metals Cr, Fe and Co too low in energy beside many of their compounds, so one that has been made can seem unstable, most of all where that element is among its competing phases.", "r²SCAN can give a metal moments that are too large, or that the real one lacks, and can choose the wrong order."], "caution": "Some of these results are doubtful; see the notes after them.", "values": {"log_moment_slope_with_log_volume": 0.9, "hydrostatic_bulk_modulus_GPa": 106}, "structure": {"cell": {"a": 5.193, "c": 8.19}, "sites": [["Y", "4f", "1/3", "2/3", 0.0603], ["Fe", "2a", 0, 0, 0], ["Co", "6h", 0.8341, 0.6682, 0.25]], "relaxed_in": "r²SCAN", "starting_structure": "a calculated one from the Alexandria database"}, "ground_state": {"method": "r²SCAN", "program": "dft", "energy_above_hull_meV_per_atom": 83, "magnetic_order": "ferromagnetic"}, "notes_on_the_results": {"notes": ["With 2% less and more volume (steps of 0.02 in ln V), and the shape and atoms relaxed, in the same magnetic order, the pressure changes by +2.22 and −2.01 GPa, which is a bulk modulus of 106 GPa. Each 1% of volume changes a by 0.36% and c by 0.28%.", "The integral of the spin density's size, which is 1.67 μB per atom, changes by −1.83% when squeezed and by +1.77% when stretched, so d ln m/d ln V is 0.90. The net moment changes by −0.065 and +0.063 μB per formula unit.", "Its elastic constants didn't settle whether the structure is mechanically stable, and these results are for it with its symmetry kept.", "The remaining notes are on the crystal's structure and ground state.", "Another structure of this formula, one built by analogy with a form of Tb₂FeCo₃, in space group R-3m, lies 21 meV per atom below the crystal."]}, "run_times": {"this_property": ["r²SCAN relaxation in a fixed cell, 7 runs (12 atoms, 600 k-points, spin-polarised): from 33 s to 74 s (both of those: 3 steps) on 16 vCPUs, summing to 6.3 min."]}}